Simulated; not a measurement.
{"formula": "Mn2GeO4", "space_group": "Pnma", "property": "magnetic ordering temperature, exchange couplings and magnons", "method": {"name": "r²SCAN+U (U = 1.7 eV on Mn) fit to collinear orders' energies, with a classical Monte Carlo", "program": "The DFT code and UppASD 6.0.2", "known_error": "On oxides and fluorides with a U it was mostly too low, and came within a quarter of the measured ordering temperature for 7 of 9 in our first test but only 1 of 11 in a second, where it gave 0.1 to 2 times the measured one, and it was far too high for a ferromagnetic iodide."}, "notes": ["These values belong to the calculated collinear order, which may well not be the real one, and another order would have others.", "The couplings are from the energies of collinear orders, with the relaxed crystal held. 25 runs were made, in cells of up to 56 atoms. The k-meshes have 16 to 36 points.", "The Curie–Weiss temperature is much rougher than an ordering temperature, and can have the wrong sign where couplings compete.", "A coupling's neighbours are the number of such pairs that an atom of its first site has, on average.", "With the same couplings, quantum spins S would have mean-field and Curie–Weiss temperatures (S + 1)/S times as large as these classical ones.", "With a U the couplings and magnons may still be too strong. Classical spins order too low, which can hide that in the temperature.", "An element's sites are numbered as they come in the structure.", "The remaining notes are on the crystal's structure and ground state.", "In our tests on oxides of divalent Mn or Ni, the gap in r²SCAN with a U was mostly too narrow, by up to 1.8 eV.", "r²SCAN+U can choose the wrong magnetic order, or give one to a crystal that really has none."], "caution": "Some of these results are doubtful; see the notes after them.", "values": {"neel_temperature_K": 44, "mean_field_temperature_K": 73, "curie_weiss_temperature_K": -109, "model_keeps_the_order": null, "magnon_bandwidth_meV": null, "mean_spins_with_what_they_induce_μB": {"Mn1": 5.0, "Mn2": 5.0}, "chief_couplings": [{"pair": "Mn1–Mn1", "distance_Å": 3.16, "neighbours": 2, "spins": "parallel", "J_meV": -4.02}, {"pair": "Mn1–Mn2", "distance_Å": 3.77, "neighbours": 2, "spins": "opposed", "J_meV": -3.17}, {"pair": "Mn1–Mn2", "distance_Å": 3.84, "neighbours": 2, "spins": "opposed", "J_meV": -4.6}, {"pair": "Mn1–Mn2", "distance_Å": 5.6, "neighbours": 2, "spins": "parallel", "J_meV": -0.46}, {"pair": "Mn2–Mn2", "distance_Å": 4.1, "neighbours": 4, "spins": "opposed", "J_meV": -3.3}, {"pair": "Mn2–Mn2", "distance_Å": 5.67, "neighbours": 2, "spins": "parallel", "J_meV": -1.18}]}, "measured": ["Measured: Curie-Weiss temperature -162 K (orthorhombic).", "Measured: Curie-Weiss temperature -162 K (α, olivine, powder, Curie-Weiss fit above 60 K, magnetic susceptibility).", "Measured: Néel temperature 47 K (olivine, highest of three magnetic transitions)."], "structure": {"cell": {"a": 10.704, "b": 6.311, "c": 5.067}, "sites": [["Mn", "4a", 0, 0, 0], ["Mn", "4c", 0.2201, 0.25, 0.489], ["Ge", "4c", 0.4031, 0.25, 0.9341], ["O", "4c", 0.0537, 0.25, 0.7198], ["O", "4c", 0.4064, 0.25, 0.2775], ["O", "8d", 0.1652, 0.5295, 0.2743]], "relaxed_in": "r²SCAN+U (U = 1.7 eV on Mn)", "starting_structure": "a calculated one from the Materials Project"}, "ground_state": {"method": "r²SCAN+U", "program": "dft", "energy_above_hull_meV_per_atom": 0, "magnetic_order": "antiferromagnetic"}, "notes_on_the_results": {"notes": ["They are fitted to E = −Σ J e·e over pairs of unit vectors, so a positive J favours parallel spins. There are 16 couplings, out to 6.0 Å, which take in those of longer bonds. Of the couplings, 10 are too small to tell from none, and taken as none. The fit misses the energies by 0.21 meV per spin, where those energies span 23 meV per spin.", "All of one atom's couplings add up to: Mn1 +6.58, Mn2 +25.5 meV. In such a sum each counts as positive where it favours this order. In the model, parallel spins lie 22 meV per spin above this order, with the structure held.", "Cooled in UppASD, the model ends in a spiral or canted state, 0.03 meV per spin below this order. That gain is 0.4% of the cooled state's energy. In that state the Mn1–Mn1 pairs at 3.16 Å that are parallel in this order have a mean cosine of +0.65, and the Mn1–Mn2 pairs at 3.84 Å that are opposed in this order have a mean cosine of −0.91. The gain is under twice what the fit misses its own energies by, so it doesn't show which state is really lower.", "In a classical Monte Carlo (UppASD) the cooled state orders at 44 K, against 73 K in mean field. That state isn't the collinear order that was calculated, but is nearly level with it and has no net moment either, so its temperatures are taken for the crystal's."]}, "run_times": {"this_property": ["r²SCAN+U single point, 23 runs (spin-polarised): from 11 s (28 atoms, 36 k-points) to 32 s (56 atoms, 16 k-points) on 16 vCPUs (AMD EPYC), summing to 8.0 min.", "r²SCAN+U single point, 2 runs (28 atoms, 36 k-points, spin-polarised): 24 to 25 s each on 4 vCPUs (AMD EPYC).", "UppASD, classical Heisenberg Monte Carlo temperature scan with the model's ground state (8 spins and 40 couplings per cell, supercells of some thousands of spins): 34 s on 16 vCPUs (AMD EPYC).", "Together these used 2.3 vCPU-hours."]}}